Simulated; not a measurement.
{"material": "amorphous SnO₂", "defect": "As in place of Sn", "method": "These results are calculated by density functional theory, in the hybrid HSE06 unless a key names another functional. The film is modelled by 6 periodic cells, with no surface, which were chosen from 8 for a low energy and a wide gap. First the learned potential PET-MAD-S 1.6 quenched them from the melt at about 60 K/ps, with springs to keep hot anions from pairing. r²SCAN then aged each by keeping whichever of over 100 local disturbances lowered it, and r²SCAN+rVV10 relaxed it to zero stress. Plain r²SCAN then relaxed its atoms once more. Each site is a random Sn atom of a cell. The film only relaxes about the defect, and isn't melted or annealed with it, so an impurity that was there during growth may be bonded otherwise. Our plane-wave PAW DFT code relaxed each charge at fixed volume and spin, first in r²SCAN (500 eV) from distorted starts and from the neighbouring charges' structures, and then in HSE06 (450 eV) from the best of those, at the k-point (¼, ¼, ¼), with Γ too for the band edges. Spin–orbit coupling and zero-point motion are left out. Charged cells have Kumagai and Oba's correction, and vertical levels that of Gake et al., both in our own code, with the film's dielectric constants from perturbation theory in r²SCAN, at Γ in one to three of its cells.", "known_error": "In our tests, mostly on vacancies, H and main-group guests in oxides and nitrides, a site's thermodynamic level in HSE06 moved by 0.05 eV in VASP at the same structures (root mean square), by 0.2 in a cell four times as large, and by 0.2 with 60% more starts, which moved a mean of six sites by 0.1. Most hardly moved, and a few by 1 eV or more. Those starts moved HSE06's vertical levels by 0.4 eV, and formation energies in both HSE06 and r²SCAN by 0.2, apart from two sites in Si₃N₄. Where we compared them, HSE06's gaps of such cells lay from about 1.5 eV under measured ones (SiO₂ and AlN) to about 1 over (Nb₂O₅), so whether a level near an edge is in a real film's gap isn't settled.", "check_against_measurements": "In HSE06, eleven vertical levels in amorphous oxides were 0.9 eV from measured absorption, photoemission and detrapping energies (root mean square), which misses our bar of 0.6, though an absorption also has the attraction that these leave out. The error in a change was 1.2 eV, against 2.1 for predicting none. HSE06's thermodynamic levels in two silicate glasses failed against redox potentials in melts: under 80% of pairs were in order, and changes were worse than predicting none. A melt compensates each charge and these cells don't, and the errors follow the defect's charge, by about 1 eV for each unit.", "definitions": "A level is the Fermi level at which two relaxed charges are equal in energy, whatever barrier lies between them. A vertical level keeps the atoms of its first charge, and has no attraction between electron and hole. Each method's edges are its own highest filled and lowest empty levels of the same cell with nothing added. They can be tail states, and they and the film's own traps can lie on the miscoordinated atoms that a fast quench leaves. U is the level at which a charge gains an electron less that at which it loses one. It is given only at sites where every carrier is on or beside the defect, and the spin on the As changes in both steps with no bond between anions made or broken, so its mean needn't be the difference of the mean levels. A carrier counts as spread if under about half of it lies in a sphere of 15 atoms' volume. So small a cell can't hold a shallow, hydrogen-like state. A state with no unpaired electron is spin-restricted. Each method has its own state of each charge, which is the lowest that it found, except that one with a spread carrier has to be 0.7 eV lower to count, and one with a carrier trapped elsewhere 0.5 eV. Charges that weren't tried can be lower, as the film itself can trap further carriers. A bond is any contact within 0.45 Å of the covalent radii's sum that no third atom bridges at over 80°. Formation energies have the Fermi level at the method's own valence edge, and exchange atoms with black As and grey Sn. They leave out what the glass itself gained, where undoing the defect shows a gain. If the As held all the change, its formal valence would be the charge plus 4. An atom's spin or share is that in its Voronoi cell.", "charges_tried": ["+1", "0", "−1"], "site": "6 of 6", "place_angstrom": [7.71, 9.14, 8.89], "bonds_of_the_Sn_that_was_there_in_r2scan": "O at 1.98, O at 2.00, O at 2.07, O at 2.10, O at 2.13, O at 2.20 Å", "the_host_cells_atoms_by_number_of_bonds_in_r2scan": {"O": {"2": 8, "3": 61, "4": 1}, "Sn": {"5": 7, "6": 28}}, "structure_before_relaxing_made_from_the_r2scan_host": {"lattice_angstrom": [[11.036, -0.02, -0.331], [-0.02, 10.767, -0.171], [-0.331, -0.171, 11.378]], "positions_angstrom": {"O1": [4.85, 9.28, 6.89], "O2": [3.89, 9.91, 4.09], "O3": [2.71, 6.24, 3.47], "O4": [9.47, 9.41, 8.02], "O5": [6.16, 4.84, 8.57], "O6": [8.44, 7.43, 4.58], "O7": [1.76, 2.31, 2.91], "O8": [10.11, 1.2, 3.82], "O9": [5.57, 9.32, 1.49], "O10": [2.18, 9.19, 8.8], "O11": [1.41, 1.11, 9.73], "O12": [7.77, 2.54, 9.96], "O13": [6.33, 2.31, 7.04], "O14": [0.44, 9.58, 10.88], "O15": [3.7, 8.34, 10.75], "O16": [6.9, 0.8, 0.77], "O17": [3.95, 3.95, 4.07], "O18": [7.13, 0.04, 8.0], "O19": [1.82, 6.3, 9.83], "O20": [2.27, 10.71, 1.93], "O21": [5.94, 9.47, 9.78], "O22": [2.13, 7.87, 5.91], "O23": [10.85, 1.7, 0.72], "O24": [-0.2, 7.07, 3.4], "O25": [8.54, 2.58, 1.86], "O26": [10.04, 9.32, 5.06], "O27": [0.37, 2.41, 6.87], "O28": [5.15, 2.22, 10.38], "O29": [0.41, 4.64, 2.21], "O30": [4.96, 6.5, 1.28], "O31": [3.71, 0.07, 11.08], "O32": [8.27, 8.08, 1.56], "O33": [3.18, 2.52, 0.39], "O34": [0.71, 10.38, 7.2], "O35": [2.19, 5.55, 7.22], "O36": [7.56, 7.76, 10.46], "O37": [3.95, 7.14, 8.32], "O38": [6.51, 0.27, 5.11], "O39": [2.63, 3.28, 8.81], "O40": [7.45, 5.03, 0.3], "O41": [5.82, 8.35, 4.37], "O42": [4.09, 4.14, 6.58], "O43": [0.75, 4.85, 5.16], "O44": [4.21, 1.64, 5.51], "O45": [4.13, 0.46, 8.41], "O46": [6.8, 5.04, 5.98], "O47": [0.28, 3.77, 10.74], "O48": [0.1, 4.55, 8.33], "O49": [8.9, 5.67, 9.53], "O50": [8.75, 3.62, 7.44], "O51": [8.96, 1.18, 6.1], "O52": [8.42, 10.25, 10.65], "O53": [2.62, 5.11, 1.09], "O54": [7.68, 7.57, 7.45], "O55": [9.31, 3.83, 4.5], "O56": [1.39, 0.34, 4.61], "O57": [9.99, 1.33, 8.86], "O58": [6.19, 5.39, 3.31], "O59": [2.34, 7.82, 1.09], "O60": [9.43, 5.92, 6.42], "O61": [4.3, 4.95, 10.26], "O62": [8.78, 5.51, 2.22], "O63": [4.53, 6.48, 5.41], "O64": [-0.05, 7.38, 8.27], "O65": [10.6, 9.62, 1.99], "O66": [6.87, 2.84, 3.99], "O67": [7.91, 10.31, 2.98], "O68": [4.86, 1.07, 2.82], "O69": [10.82, 6.63, 0.1], "O70": [5.52, 3.57, 1.5], "Sn71": [4.28, 5.11, 2.45], "Sn72": [-0.12, 5.76, 9.91], "Sn73": [5.42, 0.49, 6.83], "Sn74": [8.78, 6.56, 0.27], "Sn75": [3.81, 5.01, 8.33], "Sn76": [3.31, 1.68, 9.77], "Sn77": [8.8, 1.57, 0.14], "Sn78": [7.35, 4.09, 2.28], "Sn79": [3.29, 6.45, 11.25], "Sn80": [0.55, 2.72, 8.95], "Sn81": [5.83, 10.04, 3.29], "Sn82": [1.43, 3.25, 1.09], "Sn83": [8.2, 1.77, 7.95], "Sn84": [-0.12, 0.58, 5.96], "Sn85": [6.14, 3.91, 10.3], "Sn86": [9.55, 7.96, 6.49], "Sn87": [3.93, 8.38, 5.34], "Sn88": [5.52, 3.35, 5.45], "Sn89": [7.88, 5.45, 7.72], "Sn90": [11.24, 10.25, 8.74], "Sn91": [9.36, 8.68, 3.19], "Sn92": [6.6, 6.61, 4.8], "Sn93": [8.15, 1.3, 4.24], "Sn94": [7.17, 9.48, 0.36], "Sn95": [10.37, 4.1, 6.19], "Sn96": [4.18, 9.2, 8.94], "Sn97": [2.78, 5.3, 5.3], "Sn98": [0.42, 0.61, 2.7], "Sn99": [1.91, 7.44, 7.88], "Sn100": [3.13, 1.02, 3.88], "Sn101": [5.05, 1.63, 0.93], "Sn102": [2.59, 9.67, 0.28], "Sn103": [1.22, 6.54, 2.03], "Sn104": [10.31, 5.11, 3.42], "As105": [7.71, 9.14, 8.89]}}, "gap_in_hse06_ev": 2.37, "gap_in_r2scan_ev": 1.29, "levels": [{"charges": "+1/0", "above_valence_edge_in_hse06_ev": 3.26, "below_conduction_edge_in_hse06_ev": -0.89, "above_valence_edge_in_r2scan_ev": 2.22, "notes_on_hse06": ["Here it lies above the conduction edge, so charge 0 is at best metastable."]}, {"charges": "0/−1", "above_valence_edge_in_hse06_ev": 2.29, "below_conduction_edge_in_hse06_ev": 0.08, "above_valence_edge_in_r2scan_ev": 1.49, "notes_on_hse06": ["Here neither charge is the lowest anywhere in the gap."]}, {"charges": "+1/−1", "above_valence_edge_in_hse06_ev": 2.78, "below_conduction_edge_in_hse06_ev": -0.4, "above_valence_edge_in_r2scan_ev": 1.86, "notes_on_hse06": ["Here it lies above the conduction edge, so charge −1 is at best metastable."]}], "vertical_levels": [{"from_charge": "0", "to_charge": "+1", "above_valence_edge_in_hse06_ev": 0.87, "below_conduction_edge_in_hse06_ev": 1.51}, {"from_charge": "−1", "to_charge": "0", "above_valence_edge_in_hse06_ev": 1.06, "below_conduction_edge_in_hse06_ev": 1.31}], "u_by_charge_in_hse06_ev": {"0": -0.97}, "states_in_hse06": [{"charge": "+1", "unpaired_electrons": 0, "lowest_of_the_charges_tried_at_fermi_levels": "throughout the gap", "formation_energy_in_r2scan_ev": -0.07, "correction_included_in_hse06_ev": 0.09, "bonds_of_the_added_As": "O at 1.68, O at 1.68, O at 1.68, O at 1.71 Å", "unpaired_electrons_tried_in_either_method": [0], "starts": {"HSE06": 2, "r²SCAN": 10}, "largest_force_ev_per_angstrom": 0.027, "relaxed_positions_of_atoms_that_moved_over_0.15_angstrom": {"O1": [5.01, 9.3, 6.93], "O4": [9.08, 9.11, 8.53], "O6": [8.63, 7.04, 4.02], "O10": [2.45, 9.09, 9.3], "O11": [1.44, 1.0, 9.47], "O12": [7.7, 2.54, 9.71], "O14": [0.31, 9.72, 10.98], "O15": [4.42, 7.99, 10.69], "O16": [6.83, 0.94, 0.64], "O18": [7.17, 0.13, 8.19], "O19": [1.91, 6.22, 9.72], "O20": [2.14, 10.62, 1.96], "O21": [6.48, 8.95, 9.74], "O22": [2.2, 8.38, 6.18], "O23": [10.67, 1.88, 0.8], "O24": [-0.1, 7.23, 3.15], "O25": [8.39, 2.24, 2.35], "O26": [9.85, 9.21, 5.03], "O28": [5.02, 2.41, 10.46], "O32": [8.3, 7.96, 1.16], "O33": [3.03, 2.4, 0.39], "O34": [0.06, 9.97, 7.4], "O35": [2.18, 5.74, 7.15], "O36": [6.74, 6.06, 11.0], "O40": [7.76, 3.82, 0.43], "O45": [4.32, 0.37, 8.56], "O50": [8.78, 3.72, 7.28], "O52": [8.65, 10.7, 10.41], "O54": [7.6, 7.42, 6.79], "O55": [9.31, 4.04, 4.41], "O57": [10.0, 1.45, 8.72], "O59": [2.42, 7.88, 0.82], "O60": [9.6, 6.02, 6.42], "O62": [8.85, 5.3, 1.97], "O64": [0.0, 7.48, 8.43], "O65": [10.44, 9.73, 1.89], "O66": [6.8, 2.82, 4.17], "O67": [7.86, 10.19, 3.08], "O69": [10.95, 6.57, -0.02], "O70": [5.43, 3.62, 1.71], "Sn74": [8.96, 6.27, 0.21], "Sn77": [8.53, 1.87, 0.28], "Sn78": [7.35, 3.94, 2.49], "Sn83": [8.16, 1.94, 7.86], "Sn84": [-0.18, 0.46, 6.02], "Sn86": [9.62, 8.05, 6.67], "Sn90": [10.85, 10.44, 8.97], "Sn91": [9.29, 8.69, 3.03], "Sn92": [6.84, 6.66, 4.87], "Sn94": [6.34, 7.91, 0.56], "Sn96": [4.46, 9.08, 8.96], "Sn99": [1.96, 7.6, 7.98], "Sn100": [3.05, 0.88, 3.87], "Sn102": [2.51, 9.8, 0.18], "Sn103": [1.36, 6.57, 1.94], "Sn104": [10.24, 5.43, 3.4], "As105": [7.75, 9.91, 9.24]}}, {"charge": "0", "unpaired_electrons": 1, "carriers": "on or beside the defect", "formation_energy_in_r2scan_ev": 2.15, "bonds_of_the_added_As": "O at 1.73, O at 1.76, O at 1.84, O at 1.88 Å", "atoms_with_most_spin": [{"atom": "As105", "spin": 0.37}, {"atom": "O21", "spin": 0.22, "from_the_added_atom_angstrom": 1.8, "bonds": "As at 1.84, Sn at 2.03, Sn at 2.32 Å"}, {"atom": "O4", "spin": 0.2, "from_the_added_atom_angstrom": 1.9, "bonds": "As at 1.88, Sn at 2.14, Sn at 2.15 Å"}], "other_minima": [{"uncorrected_energy_over_this_in_hse06_ev": -0.42, "unpaired_electrons": 1, "carriers": "some spread over the cell"}], "unpaired_electrons_tried_in_either_method": [1], "starts": {"HSE06": 2, "r²SCAN": 21}, "largest_force_ev_per_angstrom": 0.022, "relaxed_positions_of_atoms_that_moved_over_0.15_angstrom": {"O4": [9.25, 9.36, 8.08], "O6": [8.54, 7.29, 4.38], "O9": [5.37, 9.46, 1.6], "O10": [2.35, 9.17, 9.03], "O15": [4.0, 8.22, 10.81], "O16": [6.86, 0.97, 0.77], "O18": [7.12, 0.11, 8.21], "O21": [6.09, 9.37, 9.94], "O22": [2.19, 8.08, 5.99], "O25": [8.53, 2.45, 2.12], "O30": [5.03, 6.61, 1.19], "O32": [8.14, 7.96, 1.46], "O34": [0.56, 10.22, 7.32], "O36": [6.85, 6.84, 10.63], "O40": [7.64, 4.58, 0.33], "O52": [8.62, 10.5, 10.34], "O54": [7.51, 7.35, 6.89], "O59": [2.33, 7.82, 0.92], "O70": [5.47, 3.65, 1.63], "Sn71": [4.38, 5.22, 2.5], "Sn74": [8.75, 6.35, 0.29], "Sn77": [8.65, 1.61, 0.24], "Sn90": [10.99, 10.35, 8.84], "Sn92": [6.7, 6.66, 4.94], "Sn94": [6.25, 8.22, 0.46], "Sn96": [4.34, 9.15, 8.92], "As105": [7.72, 9.65, 9.14]}}, {"charge": "−1", "unpaired_electrons": 0, "carriers": "on or beside the defect", "formation_energy_in_r2scan_ev": 3.64, "correction_included_in_hse06_ev": 0.18, "bonds_of_the_added_As": "O at 1.77, O at 1.84, O at 1.96, O at 2.10 Å", "other_minima": [{"uncorrected_energy_over_this_in_hse06_ev": 0.29, "unpaired_electrons": 0}, {"uncorrected_energy_over_this_in_hse06_ev": 0.98, "unpaired_electrons": 2, "carriers": "some away from the defect"}], "unpaired_electrons_tried_in_either_method": [0, 2], "starts": {"HSE06": 4, "r²SCAN": 34}, "largest_force_ev_per_angstrom": 0.044, "relaxed_positions_of_atoms_that_moved_over_0.15_angstrom": {"O4": [9.39, 9.49, 7.87], "O6": [8.53, 7.31, 4.37], "O9": [5.33, 9.45, 1.62], "O10": [2.34, 9.16, 8.97], "O15": [3.9, 8.23, 10.83], "O16": [6.84, 0.98, 0.82], "O18": [7.11, 0.07, 8.21], "O21": [5.99, 9.41, 10.04], "O25": [8.54, 2.45, 2.11], "O32": [8.13, 7.99, 1.43], "O36": [6.78, 6.81, 10.64], "O40": [7.64, 4.58, 0.33], "O46": [6.79, 4.91, 5.89], "O49": [8.86, 5.76, 9.4], "O52": [8.59, 10.51, 10.31], "O54": [7.49, 7.34, 6.87], "O59": [2.29, 7.8, 0.94], "O70": [5.46, 3.65, 1.63], "Sn71": [4.37, 5.22, 2.51], "Sn74": [8.71, 6.37, 0.29], "Sn77": [8.63, 1.56, 0.22], "Sn90": [11.06, 10.32, 8.73], "Sn91": [9.25, 8.69, 3.08], "Sn92": [6.71, 6.66, 4.94], "Sn94": [6.21, 8.29, 0.4], "As105": [7.73, 9.5, 9.14]}}]}